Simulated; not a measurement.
{"formula": "BaCoUS3", "space_group": "Cmcm", "property": "Bader charges", "method": {"name": "r²SCAN, with Bader's analysis of the density", "program": "our DFT code", "known_error": "In our tests on over 100 crystals, our DFT code's and VASP's mean charges of an element differed by 0.01 e in the median, and by about 0.3 e at most, in perchlorates, where our DFT code's match a calculation with all the electrons."}, "notes": ["A Bader charge is not an oxidation state: in a salt it's usually smaller, and in an alloy it also counts how the atoms share the space.", "Our own script averages the atoms' charges, and gives any maximum of the density on a bond between two like atoms of a non-metal or metalloid to those atoms.", "Electrons between the atoms, as in an electride, count as an atom's unless the density has a maximum there.", "The values leave out spin–orbit coupling.", "The remaining notes are on the crystal's structure and ground state.", "A partly filled 5f shell has several states in r²SCAN, and a calculation can end in one that is up to 0.1 eV per atom above the lowest, with another gap and another ranking of the magnetic orders. In our tests, r²SCAN's volumes for metals with moments on uranium ran from 4% too small to 7% too large.", "DFT can miss strong correlation in the 5f bands of uranium, so the real states at the Fermi level may be quite different.", "r²SCAN can give a metal moments that are too large, or that the real one lacks, and can choose the wrong order.", "r²SCAN puts the magnetic metals Cr, Fe and Co too low in energy beside many of their compounds, so this crystal's energy above the hull may be too high."], "caution": "The crystal's structure or ground state is in some doubt; see the notes after the results.", "values": {"mean_charges_e": {"Ba": 1.46, "Co": 0.44, "U": 1.87, "S": -1.26}, "mean_basin_volumes_Å3": {"Ba": 26.0, "Co": 13.2, "U": 19.9, "S": 26.5}}, "structure": {"cell": {"a": 3.953, "b": 13.697, "c": 10.245}, "sites": [["Ba", "4c", 0, 0.2563, 0.25], ["Co", "4c", 0, 0.5278, 0.25], ["U", "4a", 0, 0, 0], ["S", "4c", 0, 0.9359, 0.25], ["S", "8f", 0, 0.3679, 0.5712]], "relaxed_in": "r²SCAN", "starting_structure": "a calculated one from the Alexandria database"}, "ground_state": {"method": "r²SCAN", "program": "our DFT code", "energy_above_hull_meV_per_atom": 79, "magnetic_order": "ferrimagnetic"}, "notes_on_the_results": {"notes": ["The remaining notes are on the crystal's structure and ground state.", "The ground state's moments on uranium are the spins alone, without the orbital moments that spin–orbit coupling brings. The real moments on uranium, and their order, may be quite different, and in many such metals they vanish.", "The ground state's bands, in r²SCAN, touch or overlap only slightly, and that functional can close a real gap."]}, "run_times": {"this_property": ["Our DFT code, r²SCAN single point with Bader charges (12 atoms, 320 k-points, spin-polarised): 50 s on 16 vCPUs (AMD EPYC)."]}}